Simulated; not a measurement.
{"formula": "Nb2AlC", "space_group": "P6_3/mmc", "property": "the elastic constants, and the bulk, shear and Young's moduli", "method": {"name": "small strains, starting from the crystal as relaxed in SCAN", "program": "VASP 6.6.1", "run_in": "SCAN", "as_run": ["VASP strained the relaxed crystal, in SCAN."], "in_general": "The cell is strained slightly along each independent direction, its atoms are relaxed, and the elastic constants are read from the stresses, in the ground state's own method and magnetic order. The moduli are Hill's means for a dense polycrystal at 0 K. They say how a perfect crystal gives at first, and nothing of when it yields or breaks. Our DFT code, VASP or ABINIT gives the forces and stresses, and our own scripts fit the constants to them. Outside our DFT code they also relax the atoms, and they correct VASP's stress for its cutoff."}, "notes": ["VASP strained the relaxed crystal, in SCAN."], "values": {"bulk_modulus_in_GPa": 187, "shear_modulus_in_GPa": 120, "Young's_modulus_in_GPa": 296}, "structure": {"cell": {"a": 3.101, "c": 13.89}, "sites": [["Nb", "4f", "1/3", "2/3", 0.5896], ["Al", "2c", "1/3", "2/3", 0.25], ["C", "2a", 0, 0, 0]], "relaxed_in": "SCAN", "starting_structure": "a calculated one from the Materials Project"}, "notes_on_the_results": {"notes": ["Elastic constants in GPa (atoms relaxed under strains of about 2%, x along a and y in the plane of a and b): C₁₁ = 332, C₁₂ = 109, C₁₃ = 124, C₃₃ = 307, C₄₄ = 146.", "A polycrystal, by Hill's mean: bulk modulus 187 GPa, shear modulus 120 GPa, Young's modulus 296 GPa, Poisson's ratio 0.24."]}, "run_times": {"this_calculation": ["The learned potential PET-OMat, finite-difference Hessian to precondition DFT's relaxation, 4 runs (8 atoms): 7 to 8 s each on 4 vCPUs (Intel Xeon), summing to 29 s.", "VASP, SCAN relaxation in a fixed cell for the elastic constants, 2 runs (8 atoms, 2,420 k-points): 6.4 min (2 steps) and 11 min (3 steps) on 16 vCPUs (AMD EPYC).", "VASP, SCAN relaxation in a fixed cell for the elastic constants, 2 runs (8 atoms, 2,420 k-points, 3 steps): 20 to 30 min each on 32 vCPUs (AMD EPYC).", "Together these used 31 vCPU-hours."]}}